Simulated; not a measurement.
{"formula": "Sc2S3", "space_group": "P-1", "property": "point defect", "of": {"defect": "O on S's site", "site": ["S", "2i", 0.343, 0.6171, 0.1213]}, "method": {"name": "HSE06 supercell at one k-point, with the atoms held where r²SCAN left them after a search in PBEsol, and corrected for its size", "program": "VASP 6.6.1, with our DFT code for the band gap and the permittivities, and pydefect 0.10.1 for the correction"}, "notes": ["An electron that might trap itself beside it wasn't sought. Only the nearest neighbours are listed, so longer bonds may be left out.", "The remaining notes are on the crystal's structure and ground state.", "The gap in r²SCAN is typically 20 to 30% too narrow, by our tests."], "caution": "The crystal's structure or ground state is in some doubt; see the notes after the results.", "values": {"host_band_gap_eV": 2.23, "stable_charges": [0], "transition_levels": []}, "structure": {"cell": {"a": 6.41, "b": 6.409, "c": 12.266, "alpha": 79.98, "beta": 85.02, "gamma": 60.04}, "sites": [["Sc", "1a", 0, 0, 0], ["Sc", "1g", 0, 0.5, 0.5], ["Sc", "2i", 0.3324, 0.3327, 0], ["Sc", "2i", 0.3329, 0.8409, 0.4778], ["Sc", "2i", 0.3349, 0.7474, 0.7531], ["S", "2i", 0.0086, 0.7069, 0.8806], ["S", "2i", 0.0258, 0.1134, 0.6186], ["S", "2i", 0.3214, 0.4858, 0.6185], ["S", "2i", 0.3335, 0.0309, 0.8806], ["S", "2i", 0.343, 0.6171, 0.1213], ["S", "2i", 0.3467, 0.218, 0.3815]], "relaxed_in": "r²SCAN", "starting_structure": "a guess, made by putting other elements into another crystal's structure, and relaxing or resizing it with learned potentials"}, "ground_state": {"method": "r²SCAN", "program": "our DFT code", "energy_above_hull_meV_per_atom": 12, "magnetic_order": "none"}, "notes_on_the_results": {"notes": ["Charges from +2 to −2 were calculated, in a supercell of 60 atoms whose images lie 11.1 Å apart. There, at one mean-value k-point, away from Γ, VASP relaxed 21 defect structures with PBEsol, and then, with r²SCAN, the best at each charge that the defect held. A relaxation stops, often at its first step in the second functional, once it is predicted to gain under 4 meV more in the first or 8 meV in the second, and that gain is counted. One that runs out of steps may have up to 50 meV left. The size correction (after Kumagai and Oba) uses a static permittivity of 19 to 20 by axis. Of three sites it is on the one that is lowest at a charge of 0, by 0.29 and 0.32 eV in PBEsol. Its other charges were started only there, and on another site its levels may differ. Of the six sites that S has, only three were calculated.", "VASP then ran HSE06 on two of the defect's structures and on the perfect cell, with the atoms held. Those are the states that were stable in r²SCAN or might become so, and the hybrid hasn't tested any other charge. The valence-band top is the perfect cell's highest level, moved by r²SCAN's step from its k-point to the true top, and the gap of 2.2 eV is HSE06's by our DFT code.", "The defect is neutral at every Fermi level, with no level found in the gap. No positive state was found to be stable in the gap. No negative state was found to be stable in the gap (though the crossing (0/−1) lies only 0.08 eV inside the conduction band).", "Counting from the valence-band top, the study from r²SCAN's energies, in the same gap, has no level in the gap.", "At a charge of 0, it has 3 Sc at 2.05 Å, where S had 4 Sc at 2.56 to 2.64 Å (of which 1 Sc is now 3.46 Å away), and lies 0.7 Å off the site.", "The remaining notes are on the crystal's structure and ground state.", "The crystal lies 12 meV per atom above another structure of this formula, one from the Materials Project in space group Fddd."], "on_the_method": {"known_error": "This sort of defect wasn't checked systematically, but donors' levels deeper than 0.1 eV were 0.3 eV from measured ones on average, and anion vacancies' 0.5 eV."}}, "run_times": {"this_property": ["Our DFT code, r²SCAN single point (20 atoms, 24 k-points): 12 s on 4 vCPUs (AMD EPYC).", "Our DFT code, HSE06 single point with band energies (20 atoms, 30 k-points, bands at 5 k-points): 3.9 min on 32 vCPUs (AMD EPYC).", "Our DFT code, r²SCAN single point with band energies (20 atoms, 60 k-points, bands at 4 k-points): 14 s on 16 vCPUs (AMD EPYC).", "Our DFT code, r²SCAN DFPT Γ-point phonons, permittivity and Born charges with their ground state (20 atoms, 40 k-points, further k-points of its own for the field's response): 1.8 min on 16 vCPUs (AMD EPYC).", "pydefect, finite-size charge corrections, 25 runs: 2 to 3 s each on 4 vCPUs, summing to 56 s.", "Its runs, timed or not, include those on the perfect crystal, and the semilocal search for the defect's structures."]}}